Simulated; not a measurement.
{"step": "Zn(C2H5)2F* → Zn(C2H5)2* + F*", "face": "Ru(0001)", "about": "Part of a network of reactions for the thermal atomic layer deposition of Ru on itself. The slab was cut from the crystal at rev-vdW-DF2's lattice (a = 2.711, c = 4.276 Å), and is 6.4 Å thick, with its lowest 50% of atoms held. In rev-vdW-DF2's tests of this slab with Cl, CO and an adatom, a finer k-mesh than the energies' moved an energy of adsorption by up to 0.01 eV (0.5%), a wider cell (where the site was the same) by 0.01 eV (0.6%), and more held layers by 0.07 eV (3.3%), where the percentages are of those energies' mean size.", "method": "Plane-wave PAW DFT in our DFT code. rev-vdW-DF2 made the structures and vibrations, from starts that learned potentials proposed, and r²SCAN+rVV10, optB88-vdW and RPBE are single points on those structures. optB88-vdW is close kin to rev-vdW-DF2, so their agreement shows little, and RPBE has no dispersion, so it binds large fragments too weakly. A star marks what is adsorbed. Each fragment is alone in its cell on a clean face, where a film that grows is crowded and rough. Energies are electronic, with no zero-point energy unless they say so. The slab is Ru64, with its lowest 32 atoms held, in a cell of 1.02 nm² by 25 Å, with a dipole correction. Its k-mesh is 2×2 shifted for structures and 3×3 shifted for energies, which are extrapolated from a Gaussian smearing of 0.2 eV. Each energy had a search for lower electronic states. rev-vdW-DF2's also tested for a magnet, and the other methods have spin only where it found one. Wavenumbers are with the slab held still, so by the reduced mass the stretch of a bond to one of its atoms is too low, by up to about half where that atom is much the lighter. Reactants and products are each at their lowest found, and apart, from runs that aren't among those timed here. For a metal complex that any cycle doses, a whole silane, H2, O2, O3 and N2O, that is only among the forms in which it lands from the gas. Atoms count as bonded within 1.22 times the sum of their covalent radii plus 0.1 Å, and hollows of different stacking aren't told apart.", "search": "The learned potential PET-MAD began 36 scans and 80 guesses with the bonds half made, and refined the lowest. Another learned potential climbed from 32 copies of the lowest tops. DFT tried 1 of the lowest paths, and a lower one may exist. Moves between sites and conformers are taken to be faster than the step. One calculator jumped between all these structures, which is the likely cause of any warning on its trajectory's energy.", "known_errors": ["Against 15 barriers of small molecules on Ru, Rh, Ir and NiAl, derived from measurements (three are those of functionals that match molecular beams, one of them RPBE), the mean absolute error was 0.41 eV (46% of the mean size) in rev-vdW-DF2, 0.50 (55%) in r²SCAN+rVV10, 0.35 (39%) in optB88-vdW and 0.16 (18%) in RPBE. On average rev-vdW-DF2 put the 7 from the gas 0.56 eV (77%) too low, the 5 splittings on the surface 0.29 eV (31%) too low and the 3 recombinations 0.28 eV (22%) too high. In rev-vdW-DF2, 29 differences between them of over 0.2 eV (0.87 on average) were 58% off, and 86% had the right sign. So rev-vdW-DF2 missed our pass mark (0.2 eV and 25%, with differences under 50% off and 85% right in sign). RPBE met it. Trends between faces are barely tested. No measured case had a halogen, a precursor or a large ligand, or was on Mo or a silicide.", "In all 26 whole reactions that were checked against tabulated enthalpies (of metal halides, carbonyls and RuO₄), all four methods put the way from the gaseous precursor to the film too far uphill, by a mean 1.6 to 1.9 eV a molecule (47% to 57% of the mean size). Their spread doesn't show this error, and how it's shared among the steps is unknown.", "A random 162 steps were searched again on PET-MAD alone, about three times as hard and from another seed. In rev-vdW-DF2 its top was over 0.1 eV lower (about 14% of a typical barrier) in 24, and that much higher in 11. Only 10 of the lower ones were converged saddles that lead to the products, and those were at most 0.5 eV lower.", "As a test of the program alone, VASP made r²SCAN+rVV10 single points on the same structures for 1099 steps of smaller fragments without spin. Its barriers differed from our DFT code's by a mean 0.004 eV (0.6% of their mean size), and by at most 0.03."], "outcome": "On the lowest proposed path DFT couldn't converge this step's saddle, so the barrier is only an estimate, which may be too high or too low. The top is no stationary point: DFT relaxed it with its reacting coordinates held where PET-MAD's path was highest, and with springs on any other bond within the adsorbate that was about to part. Its distances from the slab were held too, as a first relaxation slid away from that point or was otherwise unsound. ", "in_rev-vdW-DF2": {"apart": {"Zn(C2H5)2F*": "Zn to 3 Ru; C to 1 Ru (×2); F to 1 Ru", "F*": "F to 3 Ru"}, "at_the_top": {"bonds_to_the_slab_Å": {"Zn1–Ru(s)": [2.53, 2.54], "C2–Ru(s)": [2.51], "F16–Ru(s)": [2.02]}, "own_bonds_Å": {"Zn1–C2": 2.09, "C2–C5": 1.52, "Zn1–C9": 2.0, "C9–C12": 1.52}, "bader_charge_e": -0.5, "bader_charges_e": {"Zn1": 0.69, "C2": -0.33, "C5": 0.03, "C9": -0.26, "C12": 0.03, "F16": -0.67}, "work_function_eV": {"clean": 5.3, "with_it": 4.68}, "d_band_centre_of_the_bonded_atoms_when_clean_eV": -1.46, "largest_move_of_a_slab_atom_Å": 0.11, "wavenumbers_cm-1": "52i 46i 6i 56 67 84 97 100 114 138 154 174 203 230 249 374 406 461 470 588 842 872 921 926 989 1011 1100 1111 1167 1191 1352 1357 1368 1391 1401 1418 1423 1425 2823 2843 2844 2854 2901 2924 2935 2978 2980 3002", "structure_Å": "Zn1 0.00 0.00 2.14; C2 -0.91 1.83 2.54; H3 -1.78 2.40 2.18; H4 -1.39 1.14 3.28; C5 0.11 2.75 3.21; H6 1.02 2.22 3.55; H7 -0.32 3.26 4.09; H8 0.46 3.54 2.52; C9 1.11 -1.30 3.17; H10 2.13 -1.38 2.76; H11 1.20 -0.72 4.11; C12 0.45 -2.64 3.39; H13 0.44 -3.24 2.46; H14 0.99 -3.24 4.14; H15 -0.60 -2.55 3.72; F16 -2.19 -1.14 2.05; Ru(s) 0.80 -1.10 0.00; Ru(s) -0.62 1.37 0.09; Ru(s) -2.00 -1.06 0.04"}}, "notes": ["Zn(C2H5)2* has no energy, as it relaxed to Zn(C2H5)* + C2H5*.", "Past the top further bonds part, to give Zn(C2H5)* + C2H5* + F*, so the path doesn't end at the equation's products, and any backward rate follows only from detailed balance.", "In RPBE the top lies below the reactants or the products, so the barrier is only the rise to the higher of those."], "run_times": ["a search for a fragment's poses with the learned potential PET-MAD (80 atoms): 1,036 s on 16 vCPUs (AMD EPYC).", "a search for a step's saddles with the learned potential PET-MAD (80 atoms): 2,992 s on 16 vCPUs (AMD EPYC).", "rev-vdW-DF2 search for a saddle and its ends in our DFT code, with the learned potential PET-MAD choosing the steps (80 atoms): 3,465 s on 16 vCPUs (AMD EPYC).", "rev-vdW-DF2 relaxation of a slab in our DFT code (64 atoms): 29 s on 16 vCPUs (AMD EPYC).", "rev-vdW-DF2 single point on a slab in our DFT code, with a search for lower electronic states, 3 runs (64 to 80 atoms): 18 to 329 s each on 16 vCPUs (AMD EPYC).", "r²SCAN+rVV10 single point on a slab in our DFT code, with a search for lower electronic states, 2 runs (64 to 80 atoms): 115 to 217 s each on 16 vCPUs (AMD EPYC).", "optB88-vdW single point on a slab in our DFT code, with a search for lower electronic states, 2 runs (64 to 80 atoms): 35 to 62 s each on 16 vCPUs (AMD EPYC).", "RPBE single point on a slab in our DFT code, with a search for lower electronic states, 2 runs (64 to 80 atoms): 31 to 53 s each on 16 vCPUs (AMD EPYC).", "searches for saddles and their ends with a learned potential, and not DFT (80 atoms): 27 s on one shared H100.", "rev-vdW-DF2 relaxation of a held top in our DFT code, with the learned potential PET-MAD choosing the steps (80 atoms): 164 s on 16 vCPUs (Intel Xeon).", "rev-vdW-DF2 force constants of an adsorbate by finite differences in our DFT code, 3 runs (80 atoms): 530 to 670 s each on 16 vCPUs (AMD EPYC)."]}